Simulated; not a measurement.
{"material": "amorphous SiO₂/largely crystalline HfO₂ with an oxide layer of 50% Ce and 50% Te", "family": "dipole layers between amorphous silica and largely crystalline hafnia", "design": {"dopant": "Ce", "codopant": "Te", "share": 50}, "added_cations_1e14_per_cm2": {"Ce": 3.63, "Te": 3.63}, "method": "Learned potentials made this structure. NEP89 quenched the two films, and PET-MAD relaxed them, and then, with every mass set to 25 u, melted the middle of the stack at 5000 K, held it at 3200 K for 4.5 ps, cooled it to 1400 K in 9 ps and then to 100 K, and relaxed it. r²SCAN at 500 eV (PAW, Γ point, dipole correction) then relaxed it for up to 12 steps, towards 0.12 eV/Å. Atoms tagged 0 stayed where the potentials put them, and those tagged 2 moved as one body. The undoped stacks' and crystalline oxides' values were calculated beforehand in the DFT code, with the same PAW files. A threshold shift is the vacuum step of a blank, which is the same stack with a layer of HfO₂, less this stack's.", "check_against_measurements": "This method missed its check: for six elements, differences between mean shifts were 0.32 V off, where 0.25 was allowed and predicting no change gives 0.44. That supports a large change's direction, and not its size. The other quantities are unchecked. No measured shift was compared for Ce. No measured shift was compared for Te.", "limits": "There is no silicon channel, gate metal or fixed charge, and the layer was put at the interface by hand. The potentials have no explicit long-range electrostatics. PET-MAD's energies favour large dipoles more than r²SCAN's do, so it probably exaggerates differences between layers. The slab's free faces can set its gap. The melt's height is fixed by an assumed volume for each oxide, which the added thickness mostly repeats.", "note": "This is one small glass. Its step scatters from glass to glass by 0.6 to 1.2 V, depending on the layer, so only the mean of many is a prediction. A state's shares are as the DFT code divides it among the atoms, and another division would give other shares.", "zero_of_the_shifts": "The blank only adds HfO₂ to HfO₂, which should shift nothing, yet its vacuum step lies 0.26 ± 0.05 V from that of the stack with no layer, for an unknown cause. So the zero of these shifts is unsure by about that much, and those from the blank were mostly more negative than the measured ones.", "threshold_shift_of_all_cells_V": {"mean": -0.607, "standard_error": 0.07, "cells": 121, "mean_from_the_stack_with_no_layer": -0.352}, "r2SCAN": {"vacuum_step_hafnia_less_silica_eV": -1.912, "slab_gap_eV": 1.482, "highest_filled_state_shares": {"O": 0.86, "Si": 0.0, "Hf": 0.03, "Te": 0.09, "Ce": 0.02}, "lowest_empty_state_shares": {"O": 0.04, "Si": 0.0, "Hf": 0.0, "Te": 0.0, "Ce": 0.96}, "threshold_shift_V": 0.237, "largest_force_left_eV_per_angstrom": 0.1, "dopants": {"Ce": {"effective_coordination_number": 4.65, "oxygen_bond_angstrom": 2.204, "share_of_its_oxygens_on_Si": 0.33, "share_of_its_oxygens_on_Hf": 0.56}, "Te": {"effective_coordination_number": 3.71, "oxygen_bond_angstrom": 1.952, "share_of_its_oxygens_on_Si": 0.27, "share_of_its_oxygens_on_Hf": 0.47}}, "Si_O_Si_bridges": 42, "oxygens_on_one_Si": 13, "O_O_bonds": 0}, "structure_from_the_learned_potentials": {"cell_angstrom": [10.5, 10.5, 30.0], "elements": "O O O Si O O O Si Si Si O O O O Si O O O O O O O O O O Si Si O O O Si Si O Si O O Si O O O Si Si Si O Si O O Si O O O O O O O O Si O Si O O Si Si O Si O Si Si O Si O O O Hf O O Hf O O Hf O O O Hf O O Hf Hf Hf O O Hf Hf O O O Hf Hf O O O O O O O Hf O Hf Hf Hf O O O O O O O Hf O O Hf O O Hf O Hf O O O Hf Hf O Hf O O O O O O O O Hf Hf O O O O O Te O O O Ce O Ce Te O O Te O O O O Ce Ce O Te O", "tags": "100111011010110110000010100110101110001000001010011100100010110000110111221221111112122221112211212222122111121212221111221121111111212112222121111111111111111111111111", "positions_angstrom": [[8.278, 1.432, 15.882], [8.244, 7.063, 5.158], [1.873, 1.411, 6.977], [3.282, 4.594, 13.746], [0.543, 2.474, 10.552], [2.539, 6.177, 10.091], [1.326, 9.439, 7.246], [7.266, 6.446, 10.749], [9.745, 2.632, 9.61], [7.905, 9.722, 8.454], [10.074, 5.058, 13.547], [9.821, 8.393, 6.436], [8.643, 5.966, 11.474], [7.633, 6.384, 16.855], [4.308, 3.884, 6.367], [3.414, 0.21, 11.951], [6.147, 2.483, 9.438], [9.495, 9.501, 8.783], [7.973, 9.884, 5.243], [5.726, 4.216, 5.643], [7.394, 2.097, 5.511], [3.8, 10.243, 7.472], [5.977, 5.782, 11.47], [7.485, 3.846, 7.56], [7.32, 5.862, 9.245], [7.238, 3.66, 5.947], [0.405, 1.994, 6.727], [4.361, 3.808, 10.703], [7.744, 3.897, 14.535], [1.698, 5.361, 7.713], [6.348, 9.405, 11.025], [2.68, 9.256, 8.094], [2.785, 5.811, 12.812], [3.367, 9.418, 10.958], [6.704, 3.208, 11.805], [7.784, 0.582, 7.573], [1.443, 4.853, 6.183], [3.001, 4.612, 5.672], [4.853, 4.392, 13.323], [8.394, 4.509, 5.168], [8.338, 4.94, 8.418], [3.43, 1.327, 7.367], [1.965, 6.646, 8.653], [0.536, 7.417, 8.71], [6.946, 1.948, 10.767], [4.382, 4.26, 7.971], [9.328, 4.186, 9.435], [0.031, 8.687, 7.839], [7.431, 8.528, 7.415], [2.411, 9.694, 9.656], [9.975, 2.545, 13.935], [8.516, 1.849, 10.354], [0.649, 3.451, 6.09], [0.347, 5.81, 5.38], [7.007, 10.106, 9.675], [4.195, 2.248, 6.28], [9.213, 5.822, 5.695], [9.158, 5.789, 7.322], [5.496, 4.284, 11.836], [9.852, 1.128, 5.847], [0.596, 6.611, 11.631], [4.074, 4.97, 16.682], [8.248, 0.815, 6.019], [3.086, 7.684, 8.034], [8.273, 8.459, 6.0], [10.147, 2.132, 8.122], [2.19, 6.683, 11.601], [4.7, 3.191, 9.213], [3.798, 1.894, 8.839], [9.354, 3.974, 14.542], [4.841, 9.104, 10.422], [7.271, 8.028, 10.753], [9.014, 1.136, 22.566], [5.091, 9.973, 23.267], [7.688, 1.08, 18.808], [3.817, 2.83, 24.464], [5.29, 6.294, 22.954], [5.823, 8.712, 17.167], [9.373, 8.046, 22.143], [3.017, 1.392, 20.311], [5.007, 3.649, 16.703], [9.991, 5.94, 20.979], [9.539, 10.081, 20.594], [2.71, 7.856, 24.211], [7.857, 6.684, 13.887], [0.922, 4.506, 22.771], [5.184, 2.76, 22.924], [7.644, 1.094, 24.102], [0.253, 6.503, 22.754], [6.003, 1.121, 16.971], [2.442, 9.984, 20.699], [6.069, 2.468, 18.887], [2.47, 4.509, 24.073], [3.271, 9.811, 24.659], [8.794, 3.964, 22.304], [7.253, 6.664, 21.927], [10.352, 2.705, 23.031], [6.59, 2.779, 15.688], [5.89, 8.242, 23.756], [6.739, 6.081, 24.451], [3.676, 4.414, 22.428], [6.205, 4.479, 22.547], [5.426, 1.835, 14.356], [8.604, 9.615, 24.064], [1.016, 8.451, 23.301], [8.827, 4.86, 17.631], [5.906, 4.571, 19.474], [0.554, 4.344, 20.188], [1.704, 6.704, 18.37], [7.865, 7.715, 23.625], [7.199, 2.673, 20.658], [9.013, 2.764, 24.584], [0.229, 7.908, 18.94], [1.339, 2.839, 24.636], [1.441, 6.265, 24.515], [0.994, 0.848, 23.096], [5.202, 9.55, 21.162], [9.156, 7.855, 20.063], [2.312, 3.33, 20.162], [4.783, 6.484, 20.807], [10.102, 9.944, 22.502], [3.744, 7.884, 22.552], [3.593, 7.936, 18.667], [3.883, 4.688, 20.273], [6.028, 0.151, 24.842], [7.642, 4.749, 20.77], [4.876, 6.397, 16.561], [8.169, 6.096, 19.312], [3.129, 10.362, 16.459], [3.717, 8.501, 20.62], [8.857, 1.601, 20.334], [3.308, 5.066, 18.13], [7.776, 4.407, 23.949], [0.911, 0.443, 13.379], [6.307, 1.032, 22.537], [9.141, 3.706, 19.499], [7.394, 3.467, 17.53], [6.538, 2.846, 24.432], [9.169, 6.14, 23.961], [3.694, 1.034, 22.588], [3.895, 6.122, 24.473], [3.72, 8.459, 16.614], [2.57, 1.23, 24.235], [7.024, 9.715, 15.106], [0.72, 1.277, 16.176], [0.385, 5.143, 18.331], [6.388, 0.642, 11.628], [2.481, 3.245, 13.387], [7.448, 10.391, 16.938], [1.643, 1.132, 18.687], [0.132, 2.417, 21.008], [4.165, 1.498, 18.643], [1.808, 1.806, 12.056], [2.108, 5.939, 20.345], [5.168, 10.457, 13.729], [9.611, 6.775, 12.876], [3.153, 4.874, 15.332], [9.835, 4.273, 16.034], [10.096, 0.8, 14.764], [2.745, 8.187, 11.802], [4.683, 2.695, 20.74], [7.505, 8.542, 19.254], [2.09, 7.381, 16.563], [6.216, 7.07, 18.584], [6.474, 7.466, 15.076], [6.118, 8.97, 12.65], [2.564, 1.53, 17.125], [4.491, 8.494, 14.762]]}, "structure_after_r2SCAN": {"cell_angstrom": [10.5, 10.5, 30.0], "elements": "O O O Si O O O Si Si Si O O O O Si O O O O O O O O O O Si Si O O O Si Si O Si O O Si O O O Si Si Si O Si O O Si O O O O O O O O Si O Si O O Si Si O Si O Si Si O Si O O O Hf O O Hf O O Hf O O O Hf O O Hf Hf Hf O O Hf Hf O O O Hf Hf O O O O O O O Hf O Hf Hf Hf O O O O O O O Hf O O Hf O O Hf O Hf O O O Hf Hf O Hf O O O O O O O O Hf Hf O O O O O Te O O O Ce O Ce Te O O Te O O O O Ce Ce O Te O", "tags": "100111011010110110000010100110101110001000001010011100100010110000110111221221111112122221112211212222122111121212221111221121111111212112222121111111111111111111111111", "positions_angstrom": [[8.044, 1.733, 15.995], [8.244, 7.063, 5.158], [1.873, 1.411, 6.977], [3.157, 4.722, 13.783], [0.502, 2.471, 10.578], [2.466, 6.208, 10.124], [1.326, 9.439, 7.246], [7.172, 6.433, 10.748], [9.726, 2.645, 9.6], [7.905, 9.722, 8.454], [9.948, 5.276, 13.666], [9.821, 8.393, 6.436], [8.486, 5.917, 11.564], [7.404, 6.748, 16.909], [4.308, 3.884, 6.367], [3.251, 0.303, 11.976], [6.131, 2.568, 9.44], [9.495, 9.501, 8.783], [7.973, 9.884, 5.243], [5.726, 4.216, 5.643], [7.394, 2.097, 5.511], [3.8, 10.243, 7.472], [5.835, 5.805, 11.402], [7.485, 3.846, 7.56], [7.315, 5.867, 9.245], [7.238, 3.66, 5.947], [0.405, 1.994, 6.727], [4.266, 3.794, 10.713], [7.55, 4.145, 14.577], [1.698, 5.361, 7.713], [6.34, 9.44, 11.082], [2.68, 9.256, 8.094], [2.626, 5.88, 12.808], [3.28, 9.487, 11.004], [6.613, 3.275, 11.835], [7.784, 0.582, 7.573], [1.443, 4.853, 6.183], [3.001, 4.612, 5.672], [4.716, 4.491, 13.319], [8.394, 4.509, 5.168], [8.338, 4.94, 8.418], [3.43, 1.327, 7.367], [1.965, 6.646, 8.653], [0.536, 7.417, 8.71], [6.911, 2.046, 10.773], [4.382, 4.26, 7.971], [9.339, 4.208, 9.439], [0.031, 8.687, 7.839], [7.431, 8.528, 7.415], [2.406, 9.715, 9.646], [9.782, 2.772, 14.088], [8.478, 1.907, 10.362], [0.649, 3.451, 6.09], [0.347, 5.81, 5.38], [7.007, 10.052, 9.694], [4.195, 2.248, 6.28], [9.213, 5.822, 5.695], [9.158, 5.789, 7.322], [5.375, 4.325, 11.84], [9.852, 1.128, 5.847], [0.45, 6.693, 11.619], [3.871, 5.317, 16.741], [8.248, 0.815, 6.019], [3.086, 7.684, 8.034], [8.273, 8.459, 6.0], [10.147, 2.132, 8.122], [2.044, 6.76, 11.599], [4.657, 3.207, 9.22], [3.798, 1.894, 8.839], [9.162, 4.22, 14.645], [4.792, 9.168, 10.595], [7.192, 8.01, 10.837], [8.719, 1.579, 22.655], [4.796, 10.416, 23.355], [7.374, 1.462, 18.947], [3.522, 3.273, 24.553], [4.995, 6.736, 23.043], [5.589, 9.119, 17.252], [9.081, 8.487, 22.228], [2.741, 1.824, 20.412], [4.806, 3.993, 16.8], [9.748, 6.401, 21.048], [9.27, 10.51, 20.684], [2.415, 8.299, 24.299], [7.755, 6.898, 13.982], [0.627, 4.949, 22.86], [4.889, 3.203, 23.013], [7.349, 1.536, 24.191], [-0.042, 6.945, 22.843], [5.752, 1.467, 17.058], [2.19, 10.398, 20.781], [5.804, 2.862, 18.952], [2.175, 4.952, 24.162], [2.976, 10.254, 24.748], [8.513, 4.426, 22.395], [6.977, 7.084, 22.017], [10.057, 3.147, 23.12], [6.381, 3.078, 15.765], [5.594, 8.685, 23.844], [6.444, 6.524, 24.54], [3.381, 4.856, 22.517], [5.91, 4.922, 22.636], [5.291, 2.046, 14.429], [8.309, 10.057, 24.153], [0.721, 8.894, 23.39], [8.585, 5.228, 17.717], [5.63, 5.002, 19.544], [0.286, 4.774, 20.273], [1.457, 7.112, 18.426], [7.57, 8.158, 23.714], [6.919, 3.123, 20.748], [8.718, 3.206, 24.672], [-0.028, 8.308, 19.0], [1.044, 3.282, 24.725], [1.146, 6.708, 24.604], [0.699, 1.29, 23.184], [4.94, 9.966, 21.251], [8.906, 8.278, 20.14], [2.041, 3.762, 20.269], [4.514, 6.914, 20.891], [9.806, 10.386, 22.591], [3.449, 8.326, 22.641], [3.366, 8.31, 18.727], [3.616, 5.11, 20.348], [5.733, 0.593, 24.93], [7.351, 5.177, 20.857], [4.662, 6.758, 16.61], [7.903, 6.51, 19.388], [2.813, 10.657, 16.71], [3.466, 8.922, 20.692], [8.563, 2.032, 20.427], [3.072, 5.437, 18.169], [7.481, 4.85, 24.038], [0.772, 0.682, 13.632], [6.012, 1.475, 22.626], [8.869, 4.138, 19.6], [7.16, 3.835, 17.61], [6.243, 3.289, 24.521], [8.874, 6.582, 24.05], [3.399, 1.477, 22.677], [3.6, 6.564, 24.562], [3.51, 8.8, 16.646], [2.274, 1.672, 24.323], [6.872, 10.004, 15.207], [0.444, 1.571, 16.366], [0.129, 5.553, 18.406], [6.343, 0.725, 11.584], [2.373, 3.336, 13.537], [7.153, 10.693, 17.048], [1.369, 1.599, 18.816], [-0.148, 2.852, 21.111], [3.889, 1.892, 18.737], [1.657, 1.894, 12.205], [1.854, 6.354, 20.386], [5.143, 10.693, 13.672], [9.445, 6.9, 12.845], [3.04, 5.158, 15.337], [9.582, 4.564, 16.147], [9.863, 1.063, 14.951], [2.608, 8.262, 11.818], [4.406, 3.124, 20.832], [7.232, 8.932, 19.338], [1.88, 7.721, 16.603], [5.95, 7.45, 18.662], [6.355, 7.757, 15.106], [6.232, 9.126, 12.761], [2.306, 1.874, 17.242], [4.347, 8.891, 14.811]]}, "run_times": ["melt and quench of 2 cells with the learned potential PET-MAD, 64 runs (168 atoms): 3,313 to 7,117 s each on 4 vCPUs (AMD EPYC).", "r²SCAN relaxation, 127 runs (168 atoms): 425 to 18,325 s each on 16 vCPUs (AMD EPYC, Intel Xeon).", "HSE06 single point, 4 runs (168 atoms): 764 to 3,109 s each on 16 vCPUs (AMD EPYC, Intel Xeon)."]}